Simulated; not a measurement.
{"material": "amorphous In₁₆Te₈₄", "family": "selector and phase-change alloys", "design": {"base": "Te", "second": "In", "second_percent": 16, "third": null, "third_percent": 0, "fourth": null, "fourth_percent": 0}, "nominal_atomic_percent": {"In": 16.0, "Te": 84.0}, "method": "One cell of this glass, which learned potentials quenched from the melt and DFT then relaxed. One cell's values scatter about the glass's. The melts were cooled under a load, which was chosen to bring six trial glasses near their measured densities. So fast a quench leaves more disorder than a real glass has, and the composition may really crystallise or unmix. VASP then calculated the cells in r²SCAN+rVV10 at one k-point, without spin. A cell counts as relaxed if no force is over 0.15 eV/Å. A learned potential proposes how the ions follow a strain or a field, and directions in which it slides are pinned. That can leave one cell's modulus a fifth too high. The moduli are Voigt's averages, an upper bound. Neighbours are counted within 0.4 Å of the sum of their covalent radii but not across four-membered rings, and their means are over the atoms. The mean bond length averages each kind of bond's median. The formation energy is from the elements' crystals and molecules, whose runs had their own cutoff and k-meshes, with no correction. The electrons' responses are plain r²SCAN's. The spectrum is of independent electrons on a finer mesh, with the empty bands raised by HSE06's shift. Tauc's line is fitted where α is 100,000 to 400,000 per cm. The index is at 1550 nm, from that spectrum alone. The index leaves out the defects' absorption, below the Tauc gap or under 0.25 eV in r²SCAN. A nearly gapless cell's index can be a fifth from the others'.", "check_against_measurements": {"summary": "Against measurements on chalcogenide films and glasses, this method's mean error, and its root-mean-square error in a change, were: density 3% low and 4% (32 cases, and 1 with no value); Young's modulus 14% low and 20% (32 cases); index 7% high and 11% (18 cases); dielectric constant κ 4% high and 24% (8 cases, and 2 with no value); Tauc gap 22% low and 29% (27 cases). Over amorphous materials of all sorts, they were 1% high and 2% for 50 bond lengths, and 1% high and 13% for 53 coordination numbers. Between like materials the Tauc gap did no better than predicting no change. There were too few cases to judge dielectric constant κ. No formation energy or thermal conductivity was compared.", "properties": {"density": {"bar": "met", "least_change_taken_as_resolved": "10%"}, "Young's modulus": {"bar": "missed, with an error in a change of 20%, against a bar of 13% and 44% for predicting no change", "least_change_taken_as_resolved": "22%"}, "refractive index": {"bar": "missed, with an error in a change of 11%, against a bar of 3.5% and 22% for predicting no change", "least_change_taken_as_resolved": "13%"}, "mean bond length": {"bar": "missed, with an error in a change of 2.7% among films, against a bar of 2% and 22% for predicting no change", "least_change_taken_as_resolved": "4%"}, "mean coordination number": {"bar": "missed, with an error in a change of 13% (15% among films), against a bar of 10% and 69% for predicting no change", "least_change_taken_as_resolved": "17%"}}, "failed": {"Tauc gap, between like materials": "an error in a change of 29%, against a bar of 9% and 24% for predicting no change"}}, "atoms_in_the_cell": {"In": 16, "Te": 84}, "density_g_per_cm3": 5.681, "youngs_modulus_gpa": 18.728, "mean_coordination": 2.76, "mean_bond_length_angstrom": 2.865, "formation_energy_ev_per_atom": -0.045, "bulk_modulus_gpa": 16.326, "shear_modulus_gpa": 7.155, "failures": [], "structure_from_the_learned_potential": {"cubic_cell_side_angstrom": 15.209, "positions_angstrom": {"In": [[12.231, 5.031, 7.539], [4.66, 4.938, 12.618], [9.62, 2.245, 8.471], [0.454, 10.728, 3.96], [1.132, 7.264, 13.766], [9.13, 14.021, 13.217], [7.736, 11.274, 10.512], [14.595, 7.756, 9.811], [1.571, 11.405, 14.427], [1.436, 9.617, 7.037], [4.512, 10.089, 4.69], [8.206, 14.622, 4.562], [5.558, 13.2, 1.611], [5.164, 6.141, 8.589], [10.896, 2.944, 4.768], [0.065, 3.37, 10.093]], "Te": [[9.434, 5.256, 14.938], [12.176, 2.171, 7.213], [3.907, 5.745, 1.223], [10.685, 8.319, 10.639], [13.856, 7.315, 12.431], [11.751, 4.425, 11.288], [11.632, 10.479, 12.194], [11.508, 11.961, 3.005], [3.194, 7.682, 5.893], [6.877, 5.109, 10.657], [4.433, 1.03, 4.065], [8.513, 6.512, 3.5], [7.516, 7.54, 12.176], [2.038, 0.368, 0.641], [8.473, 13.515, 1.952], [11.406, 8.7, 1.39], [2.454, 11.882, 5.665], [7.379, 5.136, 6.816], [2.053, 9.373, 2.069], [1.234, 13.17, 12.279], [6.782, 2.799, 8.544], [11.914, 0.803, 3.201], [10.525, 13.808, 5.97], [4.001, 9.135, 10.992], [2.932, 6.502, 10.743], [11.96, 6.018, 0.548], [11.219, 13.711, 15.067], [8.21, 2.158, 4.986], [13.936, 12.919, 7.066], [2.512, 4.297, 3.208], [14.184, 12.8, 2.811], [12.724, 1.442, 0.443], [5.307, 1.053, 1.324], [13.642, 4.499, 3.101], [6.417, 13.313, 13.736], [6.696, 10.606, 13.037], [6.38, 6.319, 14.458], [5.442, 10.244, 1.881], [10.955, 9.722, 4.59], [14.585, 0.478, 4.329], [11.072, 11.119, 7.099], [8.848, 1.631, 12.686], [2.25, 4.704, 14.312], [5.773, 6.942, 3.512], [13.833, 11.84, 9.579], [14.363, 8.819, 5.606], [3.568, 0.105, 9.999], [14.963, 5.453, 8.171], [2.561, 12.966, 1.45], [6.187, 0.742, 10.912], [11.428, 5.75, 4.938], [6.246, 12.964, 8.887], [3.835, 12.515, 10.272], [5.347, 2.124, 13.261], [0.86, 14.535, 8.087], [9.041, 9.339, 0.218], [8.113, 8.839, 9.154], [0.963, 10.177, 9.792], [8.151, 0.966, 0.969], [2.026, 0.693, 5.946], [14.129, 10.625, 14.811], [3.218, 9.173, 13.849], [14.926, 3.099, 1.041], [14.44, 0.661, 10.096], [14.352, 3.88, 12.728], [1.034, 6.441, 4.409], [11.059, 1.741, 11.003], [14.225, 1.061, 13.128], [9.91, 5.284, 9.05], [7.004, 10.992, 5.677], [5.299, 8.93, 8.252], [5.293, 4.513, 4.928], [15.167, 3.151, 5.11], [2.837, 0.246, 13.084], [10.258, 12.591, 10.855], [8.623, 4.059, 2.151], [15.019, 8.117, 1.031], [2.888, 3.284, 10.132], [12.232, 8.483, 8.256], [3.489, 4.146, 7.477], [9.075, 14.553, 8.243], [5.57, 13.69, 4.87], [13.383, 13.195, 13.365], [8.082, 10.255, 3.033]]}}, "structure_relaxed_by_dft": {"cubic_cell_side_angstrom": 15.425, "positions_angstrom": {"In": [[12.441, 4.847, 7.631], [4.68, 4.991, 12.7], [9.806, 2.288, 8.882], [0.247, 10.674, 3.885], [1.56, 7.409, 13.445], [9.249, 14.442, 13.332], [8.009, 11.586, 10.6], [14.645, 7.817, 9.746], [1.541, 11.555, 14.435], [1.405, 9.48, 6.862], [4.454, 10.118, 4.773], [8.287, 14.721, 4.52], [5.354, 13.192, 2.009], [5.49, 6.276, 8.627], [10.99, 2.718, 5.071], [0.107, 3.695, 10.534]], "Te": [[9.852, 5.416, 14.883], [12.345, 2.001, 7.483], [3.944, 5.623, 1.17], [10.979, 8.76, 10.945], [14.269, 7.461, 12.478], [11.852, 4.713, 11.391], [12.049, 11.257, 12.458], [11.511, 12.069, 3.021], [3.334, 7.723, 5.844], [6.994, 5.203, 10.854], [4.651, 1.053, 4.039], [8.584, 6.228, 3.317], [7.527, 7.65, 12.29], [1.897, 0.141, 0.603], [8.326, 13.544, 1.899], [11.517, 8.855, 1.554], [2.29, 11.881, 5.572], [7.489, 5.046, 6.896], [1.913, 9.31, 2.078], [1.135, 13.437, 12.401], [6.854, 2.718, 8.878], [12.203, 0.819, 3.293], [10.608, 14.032, 6.069], [4.617, 9.413, 11.406], [3.017, 7.119, 10.822], [12.178, 6.215, 0.572], [11.217, 14.176, 15.354], [8.292, 2.084, 4.713], [14.328, 13.375, 7.353], [2.522, 4.156, 3.222], [14.204, 12.82, 2.828], [12.857, 1.831, 0.63], [5.085, 0.791, 1.291], [14.09, 4.567, 3.339], [6.587, 13.568, 13.856], [6.968, 10.933, 13.153], [6.201, 6.677, 14.544], [5.421, 10.26, 1.997], [10.915, 10.0, 4.74], [14.81, 0.256, 4.319], [11.34, 11.445, 7.237], [8.88, 1.854, 12.871], [2.306, 4.8, 14.396], [5.883, 6.683, 3.476], [14.374, 11.931, 9.655], [14.429, 8.75, 5.569], [3.576, 0.107, 10.21], [15.149, 5.436, 8.268], [2.376, 12.959, 1.444], [6.248, 0.762, 11.129], [11.614, 5.503, 5.022], [6.305, 13.202, 9.063], [3.858, 12.739, 10.407], [5.423, 2.174, 13.437], [0.83, 15.201, 8.328], [9.218, 9.477, 0.258], [8.419, 9.067, 9.386], [1.072, 10.012, 9.659], [7.902, 0.662, 0.815], [2.145, 0.507, 5.958], [14.341, 10.637, 15.004], [3.449, 9.437, 14.176], [15.307, 2.985, 1.261], [14.594, 1.029, 10.661], [14.397, 4.361, 13.083], [0.889, 6.255, 4.275], [11.289, 1.971, 11.425], [14.551, 1.492, 13.493], [10.086, 5.306, 9.081], [6.937, 11.079, 5.727], [5.57, 9.094, 8.574], [5.276, 4.499, 5.216], [0.387, 2.745, 5.298], [2.86, 0.125, 13.308], [10.437, 13.113, 10.972], [8.901, 4.035, 1.701], [15.305, 8.137, 0.623], [2.934, 3.454, 10.49], [12.245, 8.682, 8.445], [3.548, 4.341, 7.845], [9.03, 14.934, 8.206], [5.601, 13.823, 4.985], [13.39, 13.561, 13.709], [8.072, 10.235, 3.049]]}}, "run_times": ["melt and quench on a learned NEP in LAMMPS, and an anneal on PET-MAD-S 1.6, 6 runs (100 atoms): 605 to 1,158 s each on 4 vCPUs (AMD EPYC, Intel Xeon).", "r²SCAN+rVV10 relaxation in VASP, 6 runs (100 atoms): 701 to 3,094 s each on 16 vCPUs (AMD EPYC, Intel Xeon).", "r²SCAN response to a field in VASP, with no result, 2 runs: 88 to 7,879 s each on 16 vCPUs (Intel Xeon).", "r²SCAN+rVV10 elastic constants in VASP, with no result: 276 s on 16 vCPUs (Intel Xeon).", "HSE06 levels in VASP, 4 runs (100 atoms): 182 to 195 s each on 16 vCPUs (Intel Xeon).", "r²SCAN optical spectrum in VASP, 4 runs (100 atoms): 413 to 825 s each on 16 vCPUs (AMD EPYC, Intel Xeon).", "r²SCAN response to a field in VASP, 2 runs (100 atoms): 3,709 to 6,808 s each on 16 vCPUs (AMD EPYC, Intel Xeon).", "r²SCAN+rVV10 elastic constants in VASP, 5 runs (100 atoms): 915 to 2,655 s each on 16 vCPUs (AMD EPYC, Intel Xeon)."]}